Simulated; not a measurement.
{"what": "Modifying a surface, as before an etch: OH replaced by F, on a rearranged form of amorphous Al₂O₃ with OH", "coverage": "4 exchanges in the cell, which is 3.6 per nm²", "series": "The coverage changes, through 1, 2, 4 and 6 in the cell.", "method": "Plane-wave PAW DFT in our DFT code, with a smooth cutoff centred on 570 eV, a Γ-centred 2×2 mesh, a dipole correction, and Gaussian smearing of 0.02 eV, extrapolated to zero. Slabs and gases were relaxed in r²SCAN+rVV10. RPBE, rev-vdW-DF2 and HSE06 are single points on the r²SCAN+rVV10 structures and lattice, and of those only rev-vdW-DF2 has dispersion. The cell keeps the untreated lattice, so a modified layer can be strained. Energies have no zero-point, thermal or spin–orbit terms, and none is a barrier. Each slab's energy had a search for lower electronic states, spin-polarised ones included (a lighter one in HSE06). Each gas is the lowest of a few shapes, in each functional's own lowest spin, which needn't be the measured ground state.", "starting_surface": "Al₃₆H₁₄O₆₁, over 110.9 Å². The slab was cut from a glass that the learned potential PET-MAD-S 1.6 quenched from the melt, and that r²SCAN+rVV10 relaxed to zero stress. Its lower part is held, and carries three split water molecules. That potential placed the water, and annealed the slab, and r²SCAN+rVV10 then chose among several forms. This is one patch of 1.1 nm² of one glass, whose sites differ from each other and from other patches'. All that, and any count in its name, describes the surface as it was first made. A further search with nothing added, on learned potentials and then in DFT, found a rearranged form, which is the start here. Its energy against the first, in eV a cell, is -0.96 in r²SCAN+rVV10, -0.97 in RPBE and -1.06 in rev-vdW-DF2. Back bonds broken: 7 Al–O. New ones: 8 Al–O. It has 2 fewer OH and 1 more H₂O. Some H has gone into the slab, down to 3.5 Å under the first form's top cation. Atoms other than H, N, O, S and halogens that lie over 1.2 Å from the first places that they best match: 1 Al (up to 1.3 Å). A real surface needn't have this form.", "search": "Basin hopping with short anneals, on the learned potentials PET-MAD-XS and PET-MAD-S (1.6), which have no spin, tried 5,091 structures, with the added atoms on the surface, in its bonds and beneath it. From the lowest, 200 more were tried on another learned potential. The lowest from a search that began on the surface as it was first made was a start and a candidate too. The lowest structures with other added elements were also tried here, first on a learned potential. The surface's own atoms could move, but none was added or lost beyond the exchange, which fixes only the net composition. A structure didn't count if a molecule had come off (but for a hydride that hydrogen bonds hold), if two like added atoms had bonded, if one lay among the held atoms, or if it stood over 6 Å above the starting top. DFT calculated 21 of them and relaxed 14, with PET-MAD-S choosing the optimiser's steps. The lowest in this cell needn't be the real surface's form, nor one that it can reach.", "known_errors": "This surface's values haven't been checked against measurements. On elemental metals, r²SCAN+rVV10 overbound 14 measured adatoms by a mean 12% of their bonds (0.41 eV), and RPBE erred by 5%. Against nine measured enthalpies of reactions among main-group gases, the bare electronic energies were off by a mean 2% (0.16 eV) in r²SCAN+rVV10, 8% in RPBE, 5% in rev-vdW-DF2 and 2% in HSE06. Against four of tungsten's fluorides, which also lack spin–orbit coupling, r²SCAN+rVV10 overbound by a mean 7% (0.9 eV). Removal energies haven't been checked against measurements, and aren't etch rates. They can jump by several eV between coverages, with how well the hole heals. Of about 1,600 whose remaining atoms another calculation also reached, a fifth were over 10% lower with the rest in its lowest known form. RPBE's removal energies can be far below the others'. In one test each on Si, TiN and HfO₂, relaxing the slabs in RPBE at its own volume raised them by 1, 5 and 19% (up to 0.65 eV), which closed under a fifth of that difference. A second search, twice as hard and from another seed, ended over 0.05 eV a cell above or below the first in 3 of 78 plain overlayers, and in 33 of 76 rebuilt layers. Those 33 differed by a median 3% of the mean reaction energy (0.04 eV), and four by over 10%. On the same structures and one k-point, VASP differed from our DFT code by a mean 0.7% in both 173 reaction energies (0.01 eV) and 100 removal energies (0.03 eV). Lower structures can still have been missed. A rebuilt layer's shift of levels depends on the structure that its search ended in, which all the methods share. In 76 such layers a second search moved it by a mean 22% (0.24 eV) in r²SCAN+rVV10, and by up to 2 eV, with a change of sign. It moved 78 plain overlayers' shifts by a mean 4%, and seven of those by 0.05 to 0.5 eV.", "lowest_structure_in_r²SCAN+rVV10": "Back bonds broken in the cell, besides those of the atoms that were exchanged: 2. Added atoms that lie beneath a neighbour: 0. Atoms other than H, N, O, S and halogens that lie over 1.2 Å from the starting places that they best match: 1 Al (up to 2.7 Å). New bonds among the surface's own atoms: 3 Al–O. New bonds to the starting surface's terminal groups aren't counted, though those can take part. The starting surface had 1 H₂O more.", "reaction_energies_eV (negative is downhill)": [{"reaction": "OH(surface) + HF(g) → F(surface) + H₂O(g)", "mean_from_the_starting_surface": {"r²SCAN+rVV10": -0.53, "RPBE": -0.44, "rev-vdW-DF2": -0.43, "HSE06": -0.55}, "methods_on_its_sign": "they agree", "mean_from_2_to_4_in_the_cell": {"r²SCAN+rVV10": -0.55, "RPBE": -0.31, "rev-vdW-DF2": -0.38, "HSE06": -0.58}}, {"reaction": "OH(surface) + 1/2 F₂(g) → F(surface) + 1/2 O₂(g) + 1/2 H₂(g)", "mean_from_the_starting_surface": {"r²SCAN+rVV10": -0.86, "RPBE": -0.78, "rev-vdW-DF2": -0.72, "HSE06": -0.84}, "methods_on_its_sign": "they agree"}], "taking_off_an_atom": {"about": "The energy to take one atom of the surface into the gas, alone or with ligands from within 5 Å. PET-MAD-S ranked up to 12 unlike atoms that have enough within that reach, mostly with only their own and the nearest others, and DFT relaxed what the easiest of those left behind. That had no further search, so each value is an upper bound on its reaction's energy in this cell. A lone atom was taken from a modified site. Bonds and moves are net changes, since a like atom can drop into the hole. Only these products were tried.", "from_this_surface": [{"leaves_as": "AlF₃(g)", "its_unpaired_electrons_in_r²SCAN+rVV10": 0, "energy_eV": {"r²SCAN+rVV10": 4.68, "RPBE": 3.04, "rev-vdW-DF2": 4.14, "HSE06": 3.96}, "methods_on_the_sign": "they agree", "bonds_cut": {"Al–O": 2, "Al–F": 2}, "its_ligands": "It had 2 of its 3 ligands, and took 1 from other atoms.", "atoms_tried": 5, "largest_move_of_the_rest_Å": 0.87}]}, "the_modified_layer": {"about": "All in r²SCAN+rVV10, as means over each group. For the surface's own atoms, two numbers are the values before and after the modification. Bonds are judged by distance. A back bond joins two of the starting surface's atoms, other than H and terminal groups, and counts as broken once it's 25% longer or another atom has gone into it. ICOHP (more negative for a stronger covalent bond, and not a bond energy) and the bond order ICOBI come from our DFT code's own, still provisional projection, and compare only between bonds of the same elements. Bader's charges are left out where their basins are in doubt. Löwdin's depend on the projection, and show only trends.", "added_atoms": [{"atoms": "3 F, bonded to 1 Al", "height_over_those_Å": 0.76, "Bader_charge_e": -0.88, "Löwdin_charge_e": -0.53, "F–Al": {"length_Å": 1.687, "range_Å": [1.66, 1.71], "ICOHP_eV": -7.13, "ICOBI": 0.56}}, {"atoms": "1 F, bonded to 2 Al", "height_over_those_Å": 1.12, "Bader_charge_e": -0.9, "Löwdin_charge_e": -0.49, "F–Al": {"length_Å": 1.844, "range_Å": [1.77, 1.92], "ICOHP_eV": -4.72, "ICOBI": 0.34}}], "lowest_and_highest_added_atom_over_the_starting_top_Å": [-2.01, -1.18], "mean_distance_to_the_nearest_like_added_atom_Å": {"F": 2.59}, "the_surface's_atoms": [{"atoms": "1 Al, bonded to 1 F of the added atoms", "rise_Å": -0.51, "Bader_charge_e": [2.58, 2.59], "change_of_Löwdin_charge_e": 0.0, "back_bonds_an_atom": {"before": 4.0, "kept": 3.0, "lost_in_the_exchange": 1.0, "new": {"O": 1.0}}, "kept_back_bonds": {"to": "O", "length_Å": [1.763, 1.823], "ICOHP_eV": [-6.46, -5.6], "ICOBI": [0.615, 0.514]}}, {"atoms": "2 Al, bonded to 2 F of the added atoms", "rise_Å": -0.32, "Bader_charge_e": [2.58, 2.61], "change_of_Löwdin_charge_e": 0.09, "back_bonds_an_atom": {"before": 3.0, "kept": 1.5, "broken": 0.5, "lost_in_the_exchange": 1.0, "new": {"O": 1.0}}, "kept_back_bonds": {"to": "O", "length_Å": [1.777, 1.805], "ICOHP_eV": [-6.05, -5.57], "ICOBI": [0.575, 0.498]}}], "broken_back_bonds_in_the_cell": 2}, "levels_eV": {"about": "The edges are the highest filled and lowest empty levels on the mesh, from the vacuum over the top face. The whole slab's are often states of its untreated back, so the upper half's take only levels with a third or more of their weight above about the starting slab's middle, and can jump by 1 eV or more as a level crosses that share. They are a thin slab's, which may be surface states, and aren't the bulk's ionisation energy or electron affinity.", "edges": {"r²SCAN+rVV10": {"before": {"whole_slab": [-5.89, -1.68], "upper_half": [-5.89, -1.68]}, "after": {"whole_slab": [-7.06, -2.69], "upper_half": [-7.06, -2.69]}}, "HSE06": {"before": {"whole_slab": [-6.72, -1.47], "upper_half": [-6.72, -1.47]}, "after": {"whole_slab": [-7.92, -2.48], "upper_half": [-7.92, -1.86]}}}, "rise_of_the_vacuum_level_over_the_held_atoms'_potential": {"r²SCAN+rVV10": 1.23, "RPBE": 1.19, "rev-vdW-DF2": 1.18, "HSE06": 1.26}}, "other_structures": {"others_that_r²SCAN+rVV10_relaxed_to_within_0.01_to_0.2_eV_a_cell": 1, "some_with_other_sites_or_bonds (which needn't be the next lowest)": [{"r²SCAN+rVV10_energy_above_this_one_eV_a_cell": 0.7, "added_atoms": "2 F bonded to 1 Al; 2 F bonded to 2 Al. Broken bonds of the surface's own: 0."}]}, "structure": {"about": "Relaxed in r²SCAN+rVV10, in Cartesian Å, and without its 65 deepest atoms.", "cell": [[10.363, 0.0, 0.0], [-0.074, 10.699, 0.0], [0.0, 0.0, 31.0]], "added": ["F 9.08 9.22 12.51", "F 1.13 0.06 12.48", "F 6.39 2.48 11.75", "F 8.25 0.90 11.68"], "others": ["H 8.69 7.52 12.34", "H 9.08 4.41 12.30", "O 8.20 4.18 11.98", "H 3.45 3.79 11.92", "O 8.82 6.73 11.80", "Al 0.05 9.76 11.62", "O 2.88 3.79 11.15", "Al 8.06 2.52 11.15", "H 7.02 10.55 11.15", "O 0.83 8.22 11.08", "O 3.59 9.55 11.07", "Al 7.52 5.64 11.07", "O 5.88 4.72 10.87", "O 3.36 6.59 10.86", "O 6.38 7.13 10.83", "Al 2.58 8.25 10.69", "O 6.33 10.01 10.68", "O 0.58 5.49 10.63", "O 4.47 1.71 10.51", "O 9.67 2.75 10.43", "Al 4.67 10.69 10.43", "Al 9.91 7.05 10.30", "Al 2.26 5.23 10.29", "Al 5.02 6.15 10.29", "Al 5.60 3.10 10.12", "O 10.12 10.63 10.11", "Al 6.92 8.48 9.90", "O 8.65 8.51 9.70", "Al 3.03 2.54 9.69", "Al 0.45 1.59 9.62", "O 8.61 5.59 9.60", "Al 10.15 4.26 9.60", "O 7.22 2.59 9.44", "O 2.16 0.95 9.42", "O 1.38 3.25 9.25", "O 2.42 8.56 8.90", "O 4.29 3.52 8.86", "Al 9.13 9.96 8.78"]}, "run_times": ["r²SCAN+rVV10 relaxation of the starting surface in our DFT code, with other functionals' single points, 2 runs (111 atoms): 386 to 789 s each on 16 vCPUs (AMD EPYC, Intel Xeon).", "r²SCAN+rVV10 relaxations of a gas in our DFT code, with other functionals' single points, 6 runs (2 to 4 atoms): 29 to 1,851 s each on 8 vCPUs (AMD EPYC).", "r²SCAN+rVV10 relaxations with the treatment undone, in our DFT code (111 atoms): 405 s on 16 vCPUs (Intel Xeon 6975P-C).", "HSE06 single points in our DFT code, from r²SCAN+rVV10's states, 2 runs (107 to 111 atoms): 566 to 892 s each on 32 vCPUs (Intel Xeon).", "basin hopping on the learned potentials PET-MAD-XS and PET-MAD-S (1.6), 2 runs (107 atoms): 1,600 to 1,604 s each on 16 vCPUs (AMD EPYC).", "random changes to structures, with no calculation: 7 s on 4 vCPUs (AMD EPYC).", "relaxations with a learned potential, and not DFT, 3 runs (107 atoms): 1 to 22 s each on one shared H100.", "r²SCAN+rVV10 relaxations of a coverage's candidates in our DFT code, with other functionals' single points (107 atoms): 1,253 s on 16 vCPUs (AMD EPYC).", "r²SCAN+rVV10 relaxations of the surfaces that products leave behind, in our DFT code, with other functionals' single points (103 atoms): 677 s on 16 vCPUs (AMD EPYC 9755)."]}